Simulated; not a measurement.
{"formula": "Sr7CaTi8O24", "space_group": "Pm-3m", "property": "infrared spectrum", "method": {"name": "r²SCAN, from the harmonic vibrations at Γ and the Born charges", "program": "dft", "known_error": "In our tests of r²SCAN on 200 measured infrared and Raman lines of 41 crystals, half of the frequencies were within 1.6% and nine in ten within 7%, soft ones worst, but no intensity was compared with a measurement."}, "notes": ["Only a few kinds of bond are examined in naming a mode's motion, so it may also stretch others.", "The lines are at their harmonic, transverse frequencies, and a negative one is imaginary. Stability away from Γ wasn't calculated. Intensities are areas, averaged over directions and for a mole of the formula as it's written. A relative one has the largest as 100, and is null where symmetry forbids the line. Only the main shares of the kinetic energy are given.", "The remaining notes are on the crystal's structure and ground state.", "The gap in r²SCAN is typically 20 to 30% too narrow, by our tests."], "caution": "Some of these results are doubtful; see the notes after them.", "values": {"infrared_active_lines": 13, "strongest_line_cm-1": null, "as_calculated_for_the_unstable_structure": {"strongest_line_cm-1": null, "its_intensity_km_per_mol": null, "total_intensity_km_per_mol": 85547, "highest_polar_longitudinal_frequency_cm-1": 787, "lines": [{"frequency_cm-1": -94, "symmetry": "T1u", "relative_intensity": 100, "raman_active": false, "kinetic_energy": "O 62%, Ti 21%", "motion": "stretches Ti–O"}, {"frequency_cm-1": -94, "symmetry": "T2u", "relative_intensity": null, "raman_active": false, "kinetic_energy": "O 100%"}, {"frequency_cm-1": -74, "symmetry": "Eg", "relative_intensity": null, "raman_active": true, "kinetic_energy": "O 100%"}, {"frequency_cm-1": 49, "symmetry": "A2g", "relative_intensity": null, "raman_active": false, "kinetic_energy": "O 100%"}, {"frequency_cm-1": 93, "symmetry": "T1u", "relative_intensity": 10, "raman_active": false, "kinetic_energy": "Ca 60%, Sr 27%"}, {"frequency_cm-1": 93, "symmetry": "T2g", "relative_intensity": null, "raman_active": true, "kinetic_energy": "Ti 90%", "motion": "stretches Ti–O"}, {"frequency_cm-1": 95, "symmetry": "A2u", "relative_intensity": null, "raman_active": false, "kinetic_energy": "Ti 100%", "motion": "stretches Ti–O"}, {"frequency_cm-1": 105, "symmetry": "T1g", "relative_intensity": null, "raman_active": false, "kinetic_energy": "Ti 94%", "motion": "stretches Ti–O"}, {"frequency_cm-1": 108, "symmetry": "T1u", "relative_intensity": 0, "raman_active": false, "kinetic_energy": "Sr 100%"}, {"frequency_cm-1": 109, "symmetry": "T2u", "relative_intensity": null, "raman_active": false, "kinetic_energy": "Sr 99%"}, {"frequency_cm-1": 111, "symmetry": "Eu", "relative_intensity": null, "raman_active": false, "kinetic_energy": "Ti 100%", "motion": "stretches Ti–O"}, {"frequency_cm-1": 112, "symmetry": "T1u", "relative_intensity": 0, "raman_active": false, "kinetic_energy": "Sr 95%"}, {"frequency_cm-1": 117, "symmetry": "T2u", "relative_intensity": null, "raman_active": false, "kinetic_energy": "Sr 95%"}, {"frequency_cm-1": 135, "symmetry": "T1u", "relative_intensity": 0, "raman_active": false, "kinetic_energy": "Sr 93%"}, {"frequency_cm-1": 158, "symmetry": "T2g", "relative_intensity": null, "raman_active": true, "kinetic_energy": "O 91%"}, {"frequency_cm-1": 161, "symmetry": "T1u", "relative_intensity": 3, "raman_active": false, "kinetic_energy": "Ti 48%, Sr 47%"}, {"frequency_cm-1": 173, "symmetry": "T1u", "relative_intensity": 0, "raman_active": false, "kinetic_energy": "Sr 87%"}, {"frequency_cm-1": 176, "symmetry": "T1g", "relative_intensity": null, "raman_active": false, "kinetic_energy": "O 94%"}, {"frequency_cm-1": 240, "symmetry": "T2u", "relative_intensity": null, "raman_active": false, "kinetic_energy": "O 99%"}, {"frequency_cm-1": 263, "symmetry": "T2u", "relative_intensity": null, "raman_active": false, "kinetic_energy": "O 82%, Ti 18%"}, {"frequency_cm-1": 269, "symmetry": "T1u", "relative_intensity": 0, "raman_active": false, "kinetic_energy": "O 77%, Ti 22%"}, {"frequency_cm-1": 273, "symmetry": "Eg", "relative_intensity": null, "raman_active": true, "kinetic_energy": "O 75%, Ti 25%"}, {"frequency_cm-1": 276, "symmetry": "A1g", "relative_intensity": null, "raman_active": true, "kinetic_energy": "O 58%, Ti 42%"}, {"frequency_cm-1": 285, "symmetry": "A2g", "relative_intensity": null, "raman_active": false, "kinetic_energy": "O 100%"}, {"frequency_cm-1": 287, "symmetry": "Eg", "relative_intensity": null, "raman_active": true, "kinetic_energy": "O 83%, Ti 17%"}, {"frequency_cm-1": 321, "symmetry": "T2u", "relative_intensity": null, "raman_active": false, "kinetic_energy": "O 100%"}, {"frequency_cm-1": 323, "symmetry": "T2g", "relative_intensity": null, "raman_active": true, "kinetic_energy": "O 100%"}, {"frequency_cm-1": 324, "symmetry": "T1u", "relative_intensity": 0, "raman_active": false, "kinetic_energy": "O 99%"}, {"frequency_cm-1": 332, "symmetry": "T1g", "relative_intensity": null, "raman_active": false, "kinetic_energy": "O 100%"}, {"frequency_cm-1": 437, "symmetry": "T2g", "relative_intensity": null, "raman_active": true, "kinetic_energy": "Ti 100%", "motion": "stretches Ti–O"}, {"frequency_cm-1": 443, "symmetry": "T1u", "relative_intensity": 0, "raman_active": false, "kinetic_energy": "O 99%"}, {"frequency_cm-1": 459, "symmetry": "Eu", "relative_intensity": null, "raman_active": false, "kinetic_energy": "O 100%", "motion": "stretches Ti–O"}, {"frequency_cm-1": 468, "symmetry": "A1g", "relative_intensity": null, "raman_active": true, "kinetic_energy": "O 100%"}, {"frequency_cm-1": 468, "symmetry": "A2u", "relative_intensity": null, "raman_active": false, "kinetic_energy": "O 100%", "motion": "stretches Ti–O"}, {"frequency_cm-1": 471, "symmetry": "Eg", "relative_intensity": null, "raman_active": true, "kinetic_energy": "O 100%"}, {"frequency_cm-1": 482, "symmetry": "T2u", "relative_intensity": null, "raman_active": false, "kinetic_energy": "Ti 76%, O 20%"}, {"frequency_cm-1": 487, "symmetry": "Eu", "relative_intensity": null, "raman_active": false, "kinetic_energy": "O 100%", "motion": "stretches Ti–O"}, {"frequency_cm-1": 488, "symmetry": "T1u", "relative_intensity": 0, "raman_active": false, "kinetic_energy": "Ti 73%, O 21%"}, {"frequency_cm-1": 503, "symmetry": "T1g", "relative_intensity": null, "raman_active": false, "kinetic_energy": "O 100%", "motion": "stretches Ti–O"}, {"frequency_cm-1": 511, "symmetry": "T2g", "relative_intensity": null, "raman_active": true, "kinetic_energy": "O 100%", "motion": "stretches Ti–O"}, {"frequency_cm-1": 517, "symmetry": "T1g", "relative_intensity": null, "raman_active": false, "kinetic_energy": "O 100%", "motion": "stretches Ti–O"}, {"frequency_cm-1": 541, "symmetry": "T1u", "relative_intensity": 21, "raman_active": false, "kinetic_energy": "O 100%", "motion": "stretches Ti–O"}, {"frequency_cm-1": 546, "symmetry": "A1g", "relative_intensity": null, "raman_active": true, "kinetic_energy": "Ti 58%, O 42%"}, {"frequency_cm-1": 547, "symmetry": "Eg", "relative_intensity": null, "raman_active": true, "kinetic_energy": "Ti 58%, O 42%"}, {"frequency_cm-1": 764, "symmetry": "T1u", "relative_intensity": 0, "raman_active": false, "kinetic_energy": "O 99%", "motion": "stretches Ti–O"}, {"frequency_cm-1": 814, "symmetry": "T2g", "relative_intensity": null, "raman_active": true, "kinetic_energy": "O 100%", "motion": "stretches Ti–O"}, {"frequency_cm-1": 849, "symmetry": "A2u", "relative_intensity": null, "raman_active": false, "kinetic_energy": "O 100%", "motion": "stretches Ti–O"}]}}, "structure": {"cell": {"a": 7.8}, "sites": [["Sr", "1a", 0, 0, 0], ["Sr", "3c", 0, 0.5, 0.5], ["Sr", "3d", 0.5, 0, 0], ["Ca", "1b", 0.5, 0.5, 0.5], ["Ti", "8g", 0.2508, 0.2508, 0.2508], ["O", "12i", 0, 0.2508, 0.2508], ["O", "12j", 0.5, 0.2519, 0.2519]], "relaxed_in": "r²SCAN", "starting_structure": "a calculated one from the Materials Project"}, "ground_state": {"method": "r²SCAN", "program": "dft", "energy_above_hull_meV_per_atom": 9, "magnetic_order": "none"}, "notes_on_the_results": {"notes": ["By symmetry, the optical modes are 3A1g + 5Eg + 6T2g, seen in Raman spectra alone; 13T1u, seen in infrared spectra alone; and 2A2g + 3A2u + 3Eu + 5T1g + 7T2u, seen in neither.", "The mode at 94i cm⁻¹ would give the strongest line if its frequency were real. No line or strength counts as a value, since the structure is unstable.", "The Born charges, as means over directions and each element's atoms, are 2.52 for Sr, 2.53 for Ca, 7.13 for Ti and −3.22 for O. A line's dipole needn't follow from the mean Born charges, since their principal values run from −5.70 to −1.97 for O.", "An imaginary frequency means that in r²SCAN the crystal would distort along that vibration. Moving the atoms along the vibration at 94i cm⁻¹ would lower the space group to P4mm, R3m or Amm2, or further, depending on how its components are combined."]}, "run_times": {"this_property": ["r²SCAN DFPT Γ-point phonons, permittivity and Born charges with their ground state (40 atoms, 32 k-points, further k-points of its own for the field's response): 2.4 min on 16 vCPUs (Intel Xeon)."]}}